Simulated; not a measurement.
{"formula": "TlTaS3", "space_group": "Pnma", "property": "spin–orbit splittings at the band edges", "method": {"name": "r²SCAN with spin–orbit coupling", "program": "dft", "known_error": "In our tests on 11 semiconductors with no atom heavier than tellurium, r²SCAN's split-off energies were typically 5% under the measured ones (in Carrier and Wei, arXiv:cond-mat/0403409), while its gaps are usually too narrow, and its spin splittings have had only one test against measurement (Sakano et al., arXiv:1205.3005)."}, "notes": ["The bands, and so the gap, were made self-consistent with spin–orbit coupling, with no atom moved.", "The crystal has an inversion, which with time reversal keeps every level twofold, so no band's spins are split.", "Coordinates of k are in the reciprocal axes of the conventional cell."], "caution": "The crystal's structure or ground state is in some doubt; see the notes after the results.", "structure": {"cell": {"a": 9.34, "b": 3.519, "c": 14.456}, "sites": [["Tl", "4c", 0.0253, 0.25, 0.1726], ["Ta", "4c", 0.3389, 0.25, 0.9305], ["S", "4c", 0.2461, 0.25, 0.7875], ["S", "4c", 0.3082, 0.25, 0.5], ["S", "4c", 0.479, 0.25, 0.0982]], "relaxed_in": "r²SCAN", "starting_structure": "a measured one from the Crystallography Open Database"}, "values": {"r²SCAN_gap_without_the_coupling_eV": 0.72, "r²SCAN_gap_with_the_coupling_eV": 0.73, "valence_top_at": "near k = (0.08, 0, 0)", "conduction_bottom_at": "near k = (0.25, 0, 0)", "valence_spin_splitting_meV": 0, "valence_spin_splitting_coefficient_α_eV_Å": 0, "conduction_spin_splitting_meV": 0, "conduction_spin_splitting_coefficient_α_eV_Å": 0}, "measured": ["Measured: band gap 0.78 eV (chain structure of edge-sharing double octahedra, powder, optical measurement).", "Measured: optical gap 0.78 eV (at an unstated temperature)."], "ground_state": {"method": "r²SCAN", "program": "dft", "energy_above_hull_meV_per_atom": 0, "magnetic_order": "none"}, "notes_on_the_results": {"notes": ["Without the coupling, neither edge is a threefold level that lies clear of the other bands, so no split-off energy is given.", "The remaining notes are on the crystal's structure and ground state.", "Without spin–orbit coupling, a narrow gap in r²SCAN of a compound of Sb, Te, Hg or Tl can be too wide as well as too narrow."]}, "run_times": {"this_property": ["r²SCAN+SOC single point with band energies (20 atoms, 32 k-points, with a search for the band edges over many further k-points): 35 s on 16 vCPUs (AMD EPYC)."]}}